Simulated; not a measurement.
{"material": "YNi₃ on ZnO(0001)", "family": "contacts to zinc oxide and gallium oxide", "design": {"semiconductor": "ZnO", "face": "(0001)", "contact": "YNi3"}, "name": "YNi₃ on ZnO(0001)", "semiconductor": "ZnO", "semiconductor_face": "(0001)", "contact": "YNi3", "contact_structure": "relaxed from COD 2310248", "contact_space_group": "R-3m", "spin": "none, so any magnetic order is left out", "terminating_element": null, "segregated_element": null, "method": "Periodic cells of alternating semiconductor and contact, each with two interfaces and its own orientation of the contact, which takes the strain. The learned potential PET-MAD chose each cell's endings and arrangement. Our DFT code then relaxed all but the semiconductor's middle in r²SCAN (PAW, 480 eV). A barrier joins r²SCAN's Fermi level to the bulk's HSE06 band edges through the electrostatic potential in that middle, with spin–orbit coupling in the valence edge. It is the named face's, and the interface energy is the mean of that face's and the opposite one's. The interface energy is against the bulk semiconductor and the strained contact, whose strain energy is the learned potential's, at the chemical potentials given, which are in the middle of any range that is left free, and against the pure element for any added atoms. That with no reservoir has each cell at the potentials that favour it least, of those that the two crystals allow. A relaxation has settled once its forces are under 0.12 eV/Å and the next step promises under 0.03 eV, or once they are under 0.35 eV/Å and two steps have gained under 0.03 eV.", "check_against_measurements": {"summary": "This method failed its comparison with measurements on such contacts. Against published electron barriers of 28 contacts on ZnO and β-Ga₂O₃, it was 0.57 eV off (root mean square), and 0.28 eV too low on average. The difference between two contacts was 0.75 eV off, which is worse than the 0.25 eV of predicting none, as it makes barriers vary with the metal far more than measured ones do. Compounds and interface energies are unchecked. That comparison came before the search was made to favour stoichiometric faces, and a rerun of most of its cases was still worse than predicting none. The calculated gaps of ZnO and β-Ga₂O₃ are only 2.50 and 4.19 eV, against a measured 3.35 (as quoted in Allen's thesis, University of Canterbury, 2008) and 4.88 (as quoted by Mock et al., Physical Review B 96, 245205, 2017), so hole barriers are probably too low. So these values are this method's, and aren't known to be a real contact's.", "properties": {}}, "notes": ["on this polar face the barrier is rough, as the potential's slope in the semiconductor's middle is followed in a straight line to the face", "every interface is clean and at 0 K; the search lets the outer 3 to 4 Å of each crystal mix, which for a reactive metal can take up most or all of the contact, as that may be only 11 Å thick", "the search is short and can miss the lowest arrangement, and the barriers have no image lowering or band bending", "the k-mesh is shifted to leave out the zone's centre, so states at a band's very edge aren't sampled; a negative barrier means that the Fermi level lies in the band, and its size is rough", "VASP supplied the band edges' small steps from the k-mesh to the true extrema, and the spin–orbit shift", "in choosing the cells, any more or less O than a stoichiometric face has was priced at whichever end of the semiconductor's range of chemical potentials favours it least", "the search could add or remove outer atoms, so the element that meets the contact needn't be the one that usually ends this face"], "caution": "Some of these results are doubtful; see the notes after them.", "electron_barrier_eV": -0.99, "hole_barrier_eV": 3.49, "hse06_band_gap_eV": 2.5, "interface_energy_J_per_m2": -3.23, "interface_energy_with_no_reservoir_J_per_m2": -0.86, "values_are": "means over the cells", "cells_without_a_result": 0, "barrier_standard_error_eV": 0.27, "barrier_standard_error_is": "from the 0.27 eV by which such a contact's cells usually scatter", "chemical_potentials_against_the_elements_eV": {"Zn": -1.64, "O": -1.64, "Y": -0.72, "Ni": -0.24}, "cells": [{"contact_face": "(0001)", "contact_strains_percent": [0.3, 0.3], "area_angstrom2": 63.6, "formula": "Ni57O71Y27Zn63", "electron_barrier_eV": -0.99, "hole_barrier_eV": 3.49, "interface_energy_J_per_m2": -3.23, "rough_electron_barrier_at_the_opposite_face_eV": 0.06, "depth_of_the_deepest_atom_whose_bonding_differs_from_the_bulks_angstrom": 5.5, "k_mesh": [4, 4, 1], "largest_force_eV_per_angstrom": 0.078, "relaxation_settled": true, "thickest_mixed_layer_angstrom": 2.7, "contact_atoms": 84, "contact_atoms_over_3.6_angstrom_from_the_semiconductors": 55, "structure_from_the_learned_potential": {"lattice_angstrom": [[-1.619, 8.415, 0.0], [-6.478, -5.61, 0.0], [2.711, -2.701, 46.046]], "species": ["Ni", "Ni", "Ni", "Ni", "Ni", "Ni", "Ni", "Ni", "Ni", "Y", "Y", "Y", "Ni", "Ni", "Ni", "Zn", "O", "O", "Y", "Zn", "Y", "Y", "Y", "O", "O", "O", "O", "O", "O", "Zn", "Zn", "Zn", "Zn", "Zn", "O", "O", "O", "O", "O", "O", "O", "Zn", "Zn", "Zn", "Zn", "Zn", "Zn", "Zn", "O", "O", "O", "O", "O", "O", "O", "Zn", "Zn", "Zn", "Zn", "Zn", "Zn", "Zn", "O", "O", "O", "O", "O", "O", "O", "Zn", "Zn", "Zn", "Zn", "Zn", "Zn", "Zn", "O", "O", "O", "O", "O", "O", "O", "Zn", "Zn", "Zn", "Zn", "Zn", "Zn", "Zn", "O", "O", "O", "O", "O", "O", "O", "Zn", "Zn", "Zn", "Zn", "Zn", "Zn", "Zn", "O", "O", "O", "O", "O", "O", "O", "Zn", "Zn", "Zn", "Zn", "Zn", "Zn", "Zn", "Zn", "Zn", "Zn", "Zn", "Zn", "Zn", "Zn", "O", "O", "O", "O", "O", "O", "O", "Zn", "Zn", "Zn", "Zn", "Zn", "Zn", "O", "Zn", "O", "O", "O", "O", "O", "O", "Y", "Y", "Y", "Y", "O", "O", "O", "O", "O", "O", "O", "Y", "Y", "Y", "Y", "Ni", "Ni", "Ni", "Ni", "Ni", "Ni", "Ni", "Ni", "Ni", "Ni", "Ni", "Ni", "Ni", "Ni", "Ni", "Y", "Y", "Y", "Ni", "Ni", "Ni", "Ni", "Ni", "Ni", "Ni", "Ni", "Ni", "Ni", "Ni", "Ni", "Y", "Y", "Y", "Ni", "Ni", "Ni", "Y", "Y", "Y", "Ni", "Ni", "Ni", "Ni", "Ni", "Ni", "Ni", "Ni", "Ni", "Ni", "Ni", "Ni", "Y", "Y", "Y", "Ni", "Ni", "Ni"], "cartesian_positions_angstrom": [[-6.021, -1.395, -16.545], [-5.239, 0.984, -16.509], [-4.401, 3.313, -16.492], [-6.819, -3.771, -16.466], [-2.779, 1.435, -16.472], [-1.206, 6.111, -16.452], [-1.237, -0.471, -16.459], [-3.666, 5.629, -16.414], [-4.407, -3.306, -16.346], [-3.876, -0.746, -14.9], [-1.711, 3.902, -14.875], [-6.792, 2.635, -14.774], [-3.888, 2.026, -14.524], [-5.743, -2.908, -14.463], [-2.766, 6.57, -14.438], [-1.5, 0.975, -14.396], [-5.164, 2.762, -13.279], [-6.768, -1.846, -13.152], [-4.674, 4.888, -13.024], [-1.565, -0.69, -12.469], [-1.166, 5.274, -11.709], [-6.287, -3.45, -11.666], [-4.007, 1.804, -11.666], [-4.271, -2.646, -11.292], [-3.441, 4.055, -11.255], [-5.677, 0.478, -11.103], [-2.776, 0.063, -11.005], [-1.794, 7.327, -10.922], [-0.872, 3.485, -10.529], [-4.546, -0.944, -10.29], [-5.278, 4.221, -10.11], [-6.5, 2.177, -10.099], [-1.551, -0.579, -9.704], [-2.5, 3.529, -9.492], [-4.784, -0.929, -8.336], [-3.171, 2.02, -8.314], [-4.813, 4.683, -8.257], [-6.427, -3.825, -8.17], [-6.486, 1.778, -8.144], [-1.722, 4.603, -8.035], [-1.638, -0.88, -7.902], [-6.496, -0.113, -7.625], [-4.862, -2.81, -7.614], [-4.86, 2.778, -7.553], [-3.32, 0.152, -7.528], [-3.279, 5.611, -7.424], [-7.983, 2.821, -7.403], [-1.44, 2.679, -7.363], [-4.844, -2.791, -5.616], [-6.469, -0.032, -5.619], [-3.274, 0.046, -5.573], [-4.87, 2.806, -5.586], [0.02, -0.012, -5.462], [-1.604, 2.792, -5.453], [-3.26, 5.623, -5.478], [-6.422, -3.739, -4.882], [-1.613, 4.695, -4.904], [-4.864, -0.943, -4.913], [-6.458, 1.814, -4.906], [-1.652, -0.901, -4.906], [-3.261, 1.894, -4.883], [-4.884, 4.668, -4.901], [-6.478, -3.74, -2.929], [-1.619, 4.675, -2.929], [-4.858, -0.935, -2.929], [-6.478, 1.87, -2.929], [-1.619, -0.935, -2.929], [-3.239, 1.87, -2.929], [-4.858, 4.675, -2.929], [-4.858, -2.805, -2.296], [-6.478, 0.0, -2.296], [-3.239, 0.0, -2.296], [-4.858, 2.805, -2.296], [0.0, 0.0, -2.296], [-1.619, 2.805, -2.296], [-3.239, 5.61, -2.296], [-4.858, -2.805, -0.316], [-6.478, 0.0, -0.316], [-3.239, 0.0, -0.316], [-4.858, 2.805, -0.316], [0.0, 0.0, -0.316], [-1.619, 2.805, -0.316], [-3.239, 5.61, -0.316], [-6.478, -3.74, 0.316], [-1.619, 4.675, 0.316], [-4.858, -0.935, 0.316], [-6.478, 1.87, 0.316], [-1.619, -0.935, 0.316], [-3.239, 1.87, 0.316], [-4.858, 4.675, 0.316], [-6.478, -3.74, 2.296], [-1.619, 4.675, 2.296], [-4.858, -0.935, 2.296], [-6.478, 1.87, 2.296], [-1.619, -0.935, 2.296], [-3.239, 1.87, 2.296], [-4.858, 4.675, 2.296], [-4.858, -2.805, 2.929], [-6.478, 0.0, 2.929], [-3.239, 0.0, 2.929], [-4.858, 2.805, 2.929], [0.0, 0.0, 2.929], [-1.619, 2.805, 2.929], [-3.239, 5.61, 2.929], [-4.866, -2.733, 4.903], [-6.487, -0.009, 4.927], [-3.244, 0.047, 4.912], [-4.849, 2.832, 4.92], [-0.01, -0.009, 5.046], [-1.612, 2.764, 5.015], [-3.28, 5.579, 4.899], [-6.396, -3.719, 5.528], [-1.647, 4.666, 5.298], [-4.814, -0.896, 5.778], [-6.436, 1.861, 5.306], [-1.704, -0.973, 5.505], [-3.311, 1.848, 5.7], [-4.942, 4.704, 5.758], [-8.003, 2.362, 7.79], [-1.924, 2.557, 7.664], [-3.428, 5.124, 7.765], [-4.51, 2.451, 7.964], [-6.06, -0.547, 7.908], [-4.495, -3.343, 7.974], [-3.409, -0.57, 8.014], [-6.521, -4.043, 7.86], [-1.567, -1.348, 7.495], [-6.296, 1.533, 8.309], [-1.538, 4.435, 8.276], [-4.801, -1.73, 9.08], [-4.622, 4.092, 9.072], [-2.433, 0.404, 9.464], [-0.716, 1.462, 9.769], [-6.515, 1.557, 10.307], [-1.786, -1.073, 10.702], [-1.613, 4.556, 10.266], [-5.002, -1.533, 10.95], [-4.783, 4.239, 10.959], [-6.463, -5.698, 10.815], [-3.313, 1.44, 10.87], [-6.515, -0.244, 11.2], [-3.153, 5.453, 11.418], [-1.626, 2.665, 11.101], [-4.992, 2.282, 11.379], [-4.517, -3.174, 12.022], [-3.534, -0.388, 11.83], [-6.02, -4.635, 12.759], [-5.254, 0.708, 13.119], [-2.093, 3.835, 13.105], [-2.938, -1.969, 13.367], [-1.221, -0.53, 13.867], [-3.478, 2.057, 13.93], [-7.121, -0.31, 14.062], [-0.564, 2.447, 14.043], [-6.411, 2.652, 14.206], [-3.686, 4.732, 14.388], [-4.527, -1.0, 14.437], [-1.964, 1.105, 15.181], [-1.415, 6.909, 15.302], [-4.676, 3.012, 15.687], [-6.277, -1.765, 15.718], [-5.6, -4.552, 15.785], [-2.677, 4.736, 15.945], [-4.224, 0.002, 15.939], [-0.582, 1.54, 17.645], [-2.205, 3.337, 17.705], [-5.525, 0.63, 17.719], [-7.055, 2.477, 17.734], [-4.666, -3.588, 17.726], [-3.134, 1.104, 17.728], [-1.397, 5.631, 17.759], [-3.885, -1.301, 17.791], [-3.899, 5.247, 17.799], [-6.85, 1.082, 19.662], [-1.926, 1.948, 19.636], [-3.61, -2.692, 19.691], [-1.43, -0.822, 19.319], [-4.666, 2.921, 19.458], [-6.294, -1.749, 19.465], [-4.148, 0.113, 19.685], [-5.764, -4.542, 19.677], [-2.531, 4.767, 19.688], [-1.441, 5.717, 21.593], [-3.063, 1.055, 21.587], [-4.688, -3.628, 21.616], [-5.49, 0.588, 21.602], [-0.623, 1.517, 21.606], [-3.866, 5.25, 21.612], [-7.11, 2.462, 21.604], [-2.244, 3.379, 21.594], [-3.876, -1.28, 21.613], [-1.442, -0.819, 22.896], [-4.678, 2.917, 22.936], [-6.301, -1.752, 22.94], [-6.839, 1.051, 23.64], [-1.979, 1.983, 23.634], [-3.603, -2.691, 23.65], [-4.134, 0.113, 24.314], [-5.763, -4.563, 24.311], [-2.524, 4.796, 24.304], [-5.751, 1.99, 25.675], [-0.905, 2.923, 25.675], [-2.516, -1.747, 25.679], [-1.713, 7.13, 25.671], [-3.33, 2.457, 25.662], [-4.964, -2.219, 25.685], [-6.57, -0.358, 25.683], [-1.71, 0.589, 25.678], [-4.95, 4.318, 25.696], [-1.417, -0.798, 27.611], [-4.624, 2.867, 27.629], [-6.334, -1.773, 27.638], [-4.141, 0.108, 27.74], [-5.753, -4.557, 27.713], [-2.523, 4.803, 27.703], [-6.833, 1.06, 27.62], [-2.016, 2.018, 27.641], [-3.621, -2.661, 27.624]]}, "structure_relaxed_in_r2scan": {"lattice_angstrom": [[-1.619, 8.415, 0.0], [-6.478, -5.61, 0.0], [2.704, -2.701, 46.062]], "species": ["Ni", "Ni", "Ni", "Ni", "Ni", "Ni", "Ni", "Ni", "Ni", "Y", "Y", "Y", "Ni", "Ni", "Ni", "Zn", "O", "O", "Y", "Zn", "Y", "Y", "Y", "O", "O", "O", "O", "O", "O", "Zn", "Zn", "Zn", "Zn", "Zn", "O", "O", "O", "O", "O", "O", "O", "Zn", "Zn", "Zn", "Zn", "Zn", "Zn", "Zn", "O", "O", "O", "O", "O", "O", "O", "Zn", "Zn", "Zn", "Zn", "Zn", "Zn", "Zn", "O", "O", "O", "O", "O", "O", "O", "Zn", "Zn", "Zn", "Zn", "Zn", "Zn", "Zn", "O", "O", "O", "O", "O", "O", "O", "Zn", "Zn", "Zn", "Zn", "Zn", "Zn", "Zn", "O", "O", "O", "O", "O", "O", "O", "Zn", "Zn", "Zn", "Zn", "Zn", "Zn", "Zn", "O", "O", "O", "O", "O", "O", "O", "Zn", "Zn", "Zn", "Zn", "Zn", "Zn", "Zn", "Zn", "Zn", "Zn", "Zn", "Zn", "Zn", "Zn", "O", "O", "O", "O", "O", "O", "O", "Zn", "Zn", "Zn", "Zn", "Zn", "Zn", "O", "Zn", "O", "O", "O", "O", "O", "O", "Y", "Y", "Y", "Y", "O", "O", "O", "O", "O", "O", "O", "Y", "Y", "Y", "Y", "Ni", "Ni", "Ni", "Ni", "Ni", "Ni", "Ni", "Ni", "Ni", "Ni", "Ni", "Ni", "Ni", "Ni", "Ni", "Y", "Y", "Y", "Ni", "Ni", "Ni", "Ni", "Ni", "Ni", "Ni", "Ni", "Ni", "Ni", "Ni", "Ni", "Y", "Y", "Y", "Ni", "Ni", "Ni", "Y", "Y", "Y", "Ni", "Ni", "Ni", "Ni", "Ni", "Ni", "Ni", "Ni", "Ni", "Ni", "Ni", "Ni", "Y", "Y", "Y", "Ni", "Ni", "Ni"], "cartesian_positions_angstrom": [[-6.007, -1.394, -16.568], [-5.228, 0.979, -16.509], [-4.39, 3.315, -16.498], [-6.8, -3.787, -16.463], [-2.754, 1.434, -16.471], [-1.185, 6.118, -16.45], [-1.22, -0.466, -16.449], [-3.65, 5.622, -16.428], [-4.388, -3.312, -16.366], [-3.847, -0.778, -14.926], [-1.714, 3.911, -14.888], [-6.777, 2.65, -14.786], [-3.887, 2.025, -14.532], [-5.709, -2.892, -14.492], [-2.751, 6.568, -14.464], [-1.489, 0.968, -14.386], [-5.169, 2.774, -13.28], [-6.769, -1.83, -13.173], [-4.67, 4.89, -12.999], [-1.569, -0.678, -12.508], [-1.156, 5.271, -11.724], [-6.302, -3.446, -11.724], [-3.998, 1.79, -11.692], [-4.293, -2.655, -11.271], [-3.471, 4.028, -11.219], [-5.674, 0.478, -11.104], [-2.805, 0.048, -10.987], [-1.812, 7.305, -10.924], [-0.879, 3.476, -10.545], [-4.543, -0.944, -10.299], [-5.304, 4.216, -10.101], [-6.523, 2.167, -10.112], [-1.557, -0.598, -9.721], [-2.493, 3.525, -9.505], [-4.79, -0.926, -8.342], [-3.174, 2.028, -8.304], [-4.825, 4.688, -8.248], [-6.429, -3.815, -8.137], [-6.491, 1.78, -8.143], [-1.73, 4.6, -8.033], [-1.645, -0.876, -7.909], [-6.502, -0.112, -7.639], [-4.865, -2.798, -7.61], [-4.869, 2.784, -7.561], [-3.325, 0.156, -7.538], [-3.282, 5.616, -7.425], [-7.987, 2.82, -7.405], [-1.45, 2.685, -7.358], [-4.843, -2.788, -5.608], [-6.471, -0.033, -5.622], [-3.276, 0.047, -5.578], [-4.871, 2.808, -5.589], [0.018, -0.013, -5.457], [-1.607, 2.791, -5.444], [-3.262, 5.623, -5.477], [-6.422, -3.739, -4.884], [-1.614, 4.697, -4.906], [-4.865, -0.938, -4.914], [-6.457, 1.814, -4.91], [-1.655, -0.899, -4.907], [-3.264, 1.895, -4.885], [-4.884, 4.668, -4.902], [-6.478, -3.74, -2.929], [-1.619, 4.675, -2.929], [-4.858, -0.935, -2.929], [-6.478, 1.87, -2.929], [-1.619, -0.935, -2.929], [-3.239, 1.87, -2.929], [-4.858, 4.675, -2.929], [-4.858, -2.805, -2.296], [-6.478, 0.0, -2.296], [-3.239, 0.0, -2.296], [-4.858, 2.805, -2.296], [0.0, 0.0, -2.296], [-1.619, 2.805, -2.296], [-3.239, 5.61, -2.296], [-4.858, -2.805, -0.316], [-6.478, 0.0, -0.316], [-3.239, 0.0, -0.316], [-4.858, 2.805, -0.316], [0.0, 0.0, -0.316], [-1.619, 2.805, -0.316], [-3.239, 5.61, -0.316], [-6.478, -3.74, 0.316], [-1.619, 4.675, 0.316], [-4.858, -0.935, 0.316], [-6.478, 1.87, 0.316], [-1.619, -0.935, 0.316], [-3.239, 1.87, 0.316], [-4.858, 4.675, 0.316], [-6.478, -3.74, 2.296], [-1.619, 4.675, 2.296], [-4.858, -0.935, 2.296], [-6.478, 1.87, 2.296], [-1.619, -0.935, 2.296], [-3.239, 1.87, 2.296], [-4.858, 4.675, 2.296], [-4.858, -2.805, 2.929], [-6.478, 0.0, 2.929], [-3.239, 0.0, 2.929], [-4.858, 2.805, 2.929], [0.0, 0.0, 2.929], [-1.619, 2.805, 2.929], [-3.239, 5.61, 2.929], [-4.89, -2.72, 4.898], [-6.478, 0.0, 4.925], [-3.246, 0.052, 4.909], [-4.848, 2.84, 4.902], [-0.019, -0.005, 5.004], [-1.612, 2.771, 5.005], [-3.292, 5.565, 4.9], [-6.409, -3.724, 5.543], [-1.64, 4.679, 5.298], [-4.807, -0.885, 5.769], [-6.443, 1.878, 5.321], [-1.7, -0.98, 5.503], [-3.315, 1.858, 5.693], [-4.956, 4.703, 5.752], [-7.983, 2.375, 7.801], [-1.927, 2.563, 7.666], [-3.378, 5.164, 7.858], [-4.557, 2.502, 7.919], [-6.072, -0.521, 7.943], [-4.506, -3.371, 7.976], [-3.406, -0.557, 8.016], [-6.536, -4.038, 7.883], [-1.562, -1.333, 7.488], [-6.293, 1.518, 8.36], [-1.526, 4.432, 8.323], [-4.806, -1.726, 9.039], [-4.625, 4.135, 9.074], [-2.437, 0.365, 9.484], [-0.734, 1.444, 9.784], [-6.511, 1.556, 10.331], [-1.767, -1.081, 10.732], [-1.592, 4.557, 10.298], [-4.969, -1.539, 10.924], [-4.774, 4.23, 10.968], [-6.467, -5.696, 10.862], [-3.306, 1.418, 10.883], [-6.489, -0.258, 11.209], [-3.152, 5.439, 11.439], [-1.659, 2.665, 11.113], [-4.976, 2.275, 11.38], [-4.508, -3.183, 12.017], [-3.524, -0.401, 11.839], [-6.003, -4.631, 12.788], [-5.256, 0.697, 13.129], [-2.1, 3.812, 13.122], [-2.941, -1.98, 13.372], [-1.238, -0.546, 13.917], [-3.479, 2.037, 13.944], [-7.136, -0.319, 14.067], [-0.571, 2.434, 14.061], [-6.409, 2.615, 14.212], [-3.688, 4.724, 14.389], [-4.528, -1.01, 14.431], [-1.968, 1.094, 15.207], [-1.422, 6.894, 15.31], [-4.677, 3.033, 15.676], [-6.257, -1.769, 15.713], [-5.61, -4.568, 15.805], [-2.652, 4.727, 15.951], [-4.218, 0.021, 15.944], [-0.577, 1.552, 17.66], [-2.2, 3.334, 17.721], [-5.522, 0.633, 17.731], [-7.048, 2.479, 17.743], [-4.669, -3.586, 17.714], [-3.131, 1.115, 17.744], [-1.383, 5.626, 17.769], [-3.896, -1.299, 17.798], [-3.895, 5.225, 17.807], [-6.841, 1.083, 19.675], [-1.92, 1.94, 19.654], [-3.611, -2.704, 19.703], [-1.425, -0.821, 19.321], [-4.663, 2.919, 19.473], [-6.292, -1.744, 19.474], [-4.144, 0.111, 19.698], [-5.765, -4.532, 19.685], [-2.532, 4.761, 19.7], [-1.434, 5.713, 21.6], [-3.058, 1.053, 21.604], [-4.682, -3.635, 21.631], [-5.487, 0.588, 21.613], [-0.618, 1.52, 21.619], [-3.861, 5.248, 21.616], [-7.109, 2.464, 21.609], [-2.243, 3.376, 21.605], [-3.875, -1.279, 21.619], [-1.441, -0.823, 22.903], [-4.676, 2.914, 22.947], [-6.298, -1.754, 22.945], [-6.839, 1.055, 23.637], [-1.978, 1.983, 23.641], [-3.602, -2.694, 23.656], [-4.134, 0.111, 24.327], [-5.765, -4.562, 24.326], [-2.524, 4.796, 24.314], [-5.753, 1.988, 25.681], [-0.9, 2.925, 25.679], [-2.512, -1.746, 25.683], [-1.706, 7.126, 25.673], [-3.326, 2.452, 25.664], [-4.96, -2.221, 25.687], [-6.564, -0.358, 25.684], [-1.711, 0.59, 25.682], [-4.948, 4.314, 25.702], [-1.402, -0.795, 27.617], [-4.619, 2.854, 27.633], [-6.327, -1.779, 27.646], [-4.14, 0.108, 27.746], [-5.744, -4.558, 27.72], [-2.526, 4.806, 27.708], [-6.855, 1.065, 27.623], [-2.011, 2.035, 27.644], [-3.632, -2.648, 27.628]]}}], "notes_on_the_results": {"notes": ["in cell 1 one or more of the contact's atoms have at least four O neighbours, as in their oxide, which the mixed layer's thickness can miss; the barrier is that of this reacted interface", "in cell 1 the two interfaces together hold much more O than the semiconductor's formula gives, as the search could add and remove atoms; a real contact with less O to draw on could have another barrier", "at electron barriers under 0.37 eV the Fermi level is inside r²SCAN's own conduction band, whose electrons may hold the barrier up", "in its cell the two crystals have mixed, so the interface isn't abrupt: the barrier there is that of the mixed layer found, and not of the contact's own crystal and face, and the interface energy includes the heat of that reaction, as far as this thin cell and short search let it go", "the search could add or remove atoms at the chemical potentials given, as if from a reservoir, and the interface energy includes what that gained; had the two crystals been their only source, with pure elements left over, the same cells would give −0.86 J/m², or less if those elements reacted in turn"]}, "run_times": ["structure search with the learned potential PET-MAD (218 atoms): 1,234 s on 16 vCPUs (AMD EPYC).", "r²SCAN relaxation in our DFT code (218 atoms): 317 s on 16 vCPUs (AMD EPYC).", "r²SCAN single point in our DFT code (218 atoms): 801 s on 60 vCPUs (AMD EPYC)."]}